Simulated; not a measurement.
{"formula": "ZnGe2F6", "space_group": "C2/c", "property": "Seebeck coefficient against doping and temperature", "of": {"carriers": "electrons"}, "method": {"name": "Boltzmann equation at a constant relaxation time, on HSE06's bands with spin–orbit coupling, as our own script fitted them to its levels and r²SCAN's", "program": "The DFT code and BoltzTraP2 26.3.1", "known_error": "In our only tests with gaps over 1 eV in r²SCAN, on three oxides and TiCoSb, whose gaps reach 2.2 eV, it fell short of all 14 measured coefficients, typically by a third."}, "notes": ["BoltzTraP2 interpolated the bands from 342 k-points that symmetry leaves distinct, and misses further points near the edges by about 2 meV.", "Each mass is that of one parabolic band with as many electrons and the same conductivity or Seebeck coefficient.", "The values without an axis are for grains of all orientations side by side. In so low a symmetry the axes are the conductivity's principal ones, which are found anew at each doping and temperature.", "While one sign of carrier conducts, the coefficient depends on how the relaxation time changes with energy, and not on its length. The second set of values has scattering in proportion to the density of states, which in doped crystals missed measurements by more, nearly always falling short, and sometimes had the wrong sign.", "Doping only moves the Fermi level in the static crystal's bands, which is crude at 10²¹ per cm³. Phonon drag and polarons are left out, and whether the crystal can be so doped or so heated isn't calculated.", "The remaining notes are on the crystal's structure and ground state.", "The gap of a halide in r²SCAN+rVV10 is typically 25 to 35% too narrow, by our tests."], "caution": "Some of these results are doubtful; see the notes after them.", "values": {"net_doping_per_cm3": [1e+18, 1e+19, 1e+20, 1e+21], "seebeck_coefficient_microvolt_per_K": {"300 K": [-724, -526, -330, -147], "600 K": [-789, -591, -392, -194], "900 K": [-811, -612, -414, -213]}, "seebeck_coefficient_with_scattering_by_density_of_states_microvolt_per_K": {"300 K": [-655, -458, -270, -135], "600 K": [-778, -580, -383, -198], "900 K": [-814, -616, -418, -221]}, "seebeck_coefficient_by_axis_microvolt_per_K": {"best conducting": {"300 K": [-724, -526, -331, -150], "600 K": [-791, -593, -395, -197], "900 K": [-813, -614, -416, -214]}, "second": {"300 K": [-722, -523, -327, -141], "600 K": [-784, -586, -388, -190], "900 K": [-807, -609, -410, -209]}, "third": {"300 K": [-726, -528, -331, -144], "600 K": [-787, -589, -390, -192], "900 K": [-809, -610, -412, -211]}}, "conductivity_over_relaxation_time_1e18_per_ohm_m_s": {"300 K": [0.013, 0.13, 1.3, 12], "600 K": [0.011, 0.11, 1.1, 11], "900 K": [0.01, 0.1, 1.0, 9.7]}, "conductivity_over_relaxation_time_by_axis_1e18_per_ohm_m_s": {"best conducting": {"300 K": [0.023, 0.23, 2.3, 21], "600 K": [0.02, 0.2, 2.0, 20], "900 K": [0.019, 0.19, 1.9, 18]}, "second": {"300 K": [0.0091, 0.09, 0.89, 8.0], "600 K": [0.0076, 0.076, 0.75, 7.2], "900 K": [0.0067, 0.067, 0.67, 6.4]}, "third": {"300 K": [0.0062, 0.062, 0.62, 5.7], "600 K": [0.0054, 0.054, 0.53, 5.1], "900 K": [0.0048, 0.048, 0.48, 4.6]}}, "fermi_level_above_the_conduction_band_bottom_eV": {"300 K": [-0.15, -0.09, -0.03, 0.05], "600 K": [-0.36, -0.24, -0.12, 0.02], "900 K": [-0.58, -0.4, -0.22, -0.03]}, "conductivity_mass_in_electron_masses": {"300 K": [2.2, 2.2, 2.2, 2.5], "600 K": [2.5, 2.5, 2.6, 2.7], "900 K": [2.8, 2.8, 2.8, 2.9]}, "seebeck_mass_in_electron_masses": {"300 K": [6.0, 6.0, 6.0, 5.9], "600 K": [4.9, 4.9, 4.9, 4.6], "900 K": [3.9, 3.9, 3.9, 3.6]}, "highest_power_factor_over_relaxation_time_1e10_W_per_m_K2_s": {"300 K": 25, "600 K": 40, "900 K": 44}, "doping_at_that_power_factor_per_cm3": {"300 K": 8e+20, "600 K": 1e+21, "900 K": 1e+21}, "seebeck_coefficient_at_that_power_factor_microvolt_per_K": {"300 K": -164, "600 K": -194, "900 K": -213}, "gap_of_these_bands_eV": 5.49}, "structure": {"cell": {"a": 10.577, "b": 12.151, "c": 5.927, "beta": 126.97}, "sites": [["Zn", "4e", 0, 0.054, 0.25], ["Ge", "8f", 0.1818, 0.3806, 0.1847], ["F", "8f", 0.1039, 0.0698, 0.6863], ["F", "8f", 0.1856, 0.1489, 0.4117], ["F", "8f", 0.1494, 0.5157, 0.2664]], "relaxed_in": "r²SCAN+rVV10", "starting_structure": "a calculated one from the Alexandria database"}, "ground_state": {"method": "r²SCAN+rVV10", "program": "dft", "energy_above_hull_meV_per_atom": 120, "magnetic_order": "none"}, "notes_on_the_results": {"notes": ["The bands are r²SCAN's, corrected by a fit to HSE06's own levels at 36 k-points. Near the edges the fit misses a point that is left out of it by about 2 meV, on average.", "The bands have a gap of 5.49 eV, against a gap of 4.66 eV in r²SCAN with spin–orbit coupling.", "Within 0.3 eV of their bottom, the conduction bands have minima at a point near k = (0.08, 0.02, 0.44) (one valley), at the zone-boundary point k = (0, 1, 0) (one valley, 0.01 eV higher) and at the zone-boundary point k = (0, 0, 0.5) (one valley, 0.02 eV higher). Here k is in the reciprocal axes of the conventional cell. Valleys with a barrier of under 15 meV between them count as one.", "The highest power factor is sought among the dopings of 10¹⁷ to 10²¹ per cm³ that give the coefficient the carriers' own sign, and leave the Fermi level within 0.5 eV of the gap. At 600 and 900 K it is still rising at one of those limits.", "The remaining notes are on the crystal's structure and ground state.", "The crystal's relaxation moved far from the starting structure."]}, "run_times": {"this_property": ["r²SCAN single point (18 atoms, 36 k-points): 10 s on 4 vCPUs (AMD EPYC).", "r²SCAN single point (18 atoms, 135 k-points): 11 s on 16 vCPUs (AMD EPYC).", "r²SCAN single point with band energies, 3 runs (18 atoms, 36 k-points): from 7 s (bands at 36 k-points) to 13 s (bands at 89 k-points) on 16 vCPUs (AMD EPYC), summing to 28 s.", "r²SCAN+SOC single point with band energies, 8 runs (18 atoms, 36 k-points): from 13 s (bands at 4 k-points) to 77 s (bands at 81 k-points) on 16 vCPUs, summing to 5.1 min.", "Gaussian-process model of a hybrid's correction to the bands, 3 runs: 2 to 3 s each on 4 vCPUs, summing to 7 s.", "HSE06+SOC single point with band energies, 2 runs (18 atoms, 12 k-points, light settings): 2.0 min (bands at 12 k-points) and 3.7 min (bands at 18 k-points) on 16 vCPUs (Intel Xeon).", "BoltzTraP2, band interpolation and Boltzmann transport (18 atoms, 8 bands, 342 irreducible k-points): 6 s on 4 vCPUs (AMD EPYC).", "BoltzTraP2, band interpolation and search for valleys (18 atoms, 8 bands, 342 irreducible k-points): 4 s on 4 vCPUs (AMD EPYC).", "Together these used 3.1 vCPU-hours."]}}